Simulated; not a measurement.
{"property": "formation energy and charge levels of a defect in a 2D semiconductor or insulator", "host": "monolayer PtSe₂ (1T)", "formula": "PtSe2", "defect": "S on a site of Se beside a vacancy on a site of Se across the layer", "symbol": "S_Se–v_Se(across)", "series": ["Atoms on a site of Se, beside a vacancy on a site of Se across the layer, in monolayer PtSe₂, with what is put in changing", "Monolayers with S on the site of an anion beside a vacancy on the site of an anion across the layer, with the host changing"], "method": "Plane-wave PAW DFT in our DFT code, on a free-standing monolayer that repeats only in its plane, with no symmetry and no vibrations. r²SCAN+rVV10 made 77 rough relaxations in a cell of 36 sites at one k-point, from different sites, remade bonds, random moves and net spins, and from the lowest neutral shapes among 120 relaxations in a learned potential. The search had no starts from the learned potential PET-MAD. In 3,051 other cases its starts gave a neutral form over 0.1 eV (4% of a typical gap) below the other first starts' in 1.0%, and such a form of another defect in 2.4%. That test covered only neutral states. r²SCAN+rVV10 relaxed the lowest few at each charge in the main cell of 75 sites at Γ, and HSE06, which has no dispersion here, relaxed the lowest few of those, and each charge's shape at the next. r²SCAN+rVV10 also tried HSE06's lowest. rev-vdW-DF2 relaxed only r²SCAN+rVV10's lowest, or failing that HSE06's. Each of these three functionals has its own lattice, which is held. Forces were brought under 0.025 eV/Å. The charges from −2 to +2 were tried. The screened hybrid is a single point on HSE06's structure. It is r²SCAN with a share of exact exchange that follows the sheet's calculated screening, from 6% at short range to 100% at long range. Spin–orbit coupling is only in the values that name it, which are single points with any moment along the normal. Each listed charge's lowest state in the main cell was tested by our DFT code's search for lower electronic states. A charged cell is corrected to a lone defect by our own form of the dielectric-slab correction (after Komsa and others, Phys. Rev. X 4, 031044), with r²SCAN+rVV10's static polarisabilities and the far atoms' potentials.", "lab_check_and_known_error": "This kind missed its lab check for levels, sites and ionisation energies, and passed it for the type of doping. The levels were measured by tunnelling in Mo and W dichalcogenides on substrates, while these sheets are free, and are themselves uncertain by 0.1 to 0.35 eV. With spin–orbit shifts added, HSE06's one-electron levels missed 21 measured depths by 0.30 eV on average (14% of the gap, against a mark of 10%), mostly by being shallower, and ordered 87% of clearly different pairs rightly. Its charge transition levels missed 12 by 0.29 eV (15%), the screened hybrid's by 0.27 (14%), and both ordered only 55% rightly. HSE06 had the measured type of doping in 24 of 26 cases, and the site, shape or spin in 10 of 14, some of them measured on thicker crystals, and two hosts' ionisation energies missed by 3% on average. Before doubtful measurements were set aside those were 25 of 29, 10 of 15 and, for three hosts, 6%. No formation energy was checked against a measurement. In r²SCAN+rVV10, and mostly in Mo and W dichalcogenides, a cell about twice as large moved formation energies and levels by 0.02 eV on average (under 1% of the mean energy or gap), though a shallow carrier's can move by 0.2. In that functional VASP repeated 49 formation energies to 0.02 eV on average (0.7% of their mean size), and 99 levels to under 0.01 eV (0.3% of the gap). In 59 cases from across this kind, a search with three times the starts found an HSE06 state that was over 0.1 eV lower (4% of a typical gap) at 10 of 195 charges, by up to 0.85 eV, though at none in a Mo or W dichalcogenide.", "definitions": "A defect counts as named while its guests stay near their sites and no other atom leaves its own by most of a bond. Other defects of the same atoms, such as swaps, weren't searched in full. Charge transition levels are thermodynamic, between the lowest shapes and spins found at each charge, and include the weakly screened energy of charging a sheet in vacuum. Of the band gaps, only the screened hybrid's and G₀W₀'s have that energy too, so a level just beyond another method's edge (a negative depth) can be inside a free sheet's gap. The screened hybrid's depths can be a few tenths of an eV too large, as its gap is mostly wider than G₀W₀'s and lacks spin–orbit coupling. A substrate or a dielectric would narrow the gap, and make donors and acceptors shallower. A carrier spreads over the cell if its mean weight on the outer half of the atoms is over 60% of that on all. A charge that is only such a carrier isn't counted, and a method that doesn't hold a charge has no value for its levels. A defect that is positive at mid-gap acts as a donor, and one that is negative as an acceptor, while a neutral one may still be a deep trap. There two charges are given where a level lies within 0.1 eV, and a neutral defect's spread carrier counts as given up. The screening length is 2π times the in-plane polarisability. One-electron levels are Kohn–Sham eigenvalues above that method's valence band, aligned by the far atoms with no charge correction. They're among the ten bands on either side of the last filled one, less those that spread over the cell. Without spin or spin–orbit coupling each holds two electrons. HSE06's solid reservoirs have r²SCAN+rVV10's cells, which are scaled to its own minimum unless they hold layers, chains or molecules. In a limit that is rich in one of the host's elements, the monolayer sets the other's, and no further compound is considered. A method in which the monolayer is unstable against its elements has no such limits. Heights count from the bent sheet, and nearest atoms are in Å from the defect's middle, with z along the normal. Moments are Hirshfeld's. A small v is a vacancy.", "notes": ["HSE06 suits metals poorly, so its formation energies that rest on metallic Pt are less sure, though the levels don't rest on that. In HSE06, r²SCAN+rVV10 and rev-vdW-DF2 that metal has a cohesion of about 4.9, 6.1 and 5.9 eV an atom.", "In HSE06 the level to the charge +2 lies well inside the valence band, and isn't listed.", "In HSE06 the level to the charge -2 lies well inside the conduction band, and isn't listed."], "host_values": {"lattice_constants_Å": {"HSE06": [3.692], "r²SCAN+rVV10": [3.684], "rev-vdW-DF2": [3.719]}, "bonds_in_HSE06_Å": {"Pt–Se": [2.5]}, "band_gap_eV": {"HSE06": 1.98, "screened hybrid": 2.47, "r²SCAN+rVV10": 1.57, "rev-vdW-DF2": 1.3, "r²SCAN+rVV10 with spin–orbit coupling": 1.4, "G₀W₀ from r²SCAN, on HSE06's structure": 2.35}, "valence_band_from_the_vacuum_eV": {"HSE06": -6.13, "screened hybrid": -6.44, "r²SCAN+rVV10": -5.95, "rev-vdW-DF2": -5.86, "r²SCAN+rVV10 with spin–orbit coupling": -5.75}, "static_screening_length_in_r²SCAN+rVV10_Å": 45.9, "formation_energy_eV_per_formula_unit": {"HSE06": -1.55, "r²SCAN+rVV10": -1.06, "rev-vdW-DF2": -0.88}}, "formation_energy_when_neutral_eV": {"caution": "Some of these results are doubtful; see the notes after them.", "from α-S and solid Se (P3_121)": {"HSE06": 2.14, "r²SCAN+rVV10": 2.03, "rev-vdW-DF2": 1.74}, "on the two limits": "They are lower bounds, since a guest's own compounds with the host's elements may form first, which can raise them by several eV.", "Pt-rich, with S from α-S": {"HSE06": 0.59, "r²SCAN+rVV10": 0.96, "rev-vdW-DF2": 0.87}, "Se-rich, with S from α-S": {"HSE06": 2.14, "r²SCAN+rVV10": 2.03, "rev-vdW-DF2": 1.74}, "notes_on_the_results": {"caution": ["The defect overlaps its images, so this value depends on the cell's size. In r²SCAN+rVV10 it moves by +0.15 eV from Γ to the zone's boundary."]}}, "energy_to_part_it_into_its_two_neutral_defects_eV": {"HSE06": 0.04, "r²SCAN+rVV10": 0.04, "rev-vdW-DF2": 0.04}, "charge_with_the_Fermi_level_at_mid_gap": {"HSE06": "0", "screened hybrid": "0", "r²SCAN+rVV10": "0", "rev-vdW-DF2": "0"}, "charges_stable_within_the_gap": {"HSE06": [1, 0, -1], "screened hybrid": [1, 0, -1]}, "charge_transition_levels": [{"transition": "(+1/0)", "from_the_vacuum_eV": {"HSE06": -5.81, "screened hybrid": -5.86, "r²SCAN+rVV10": -5.88, "rev-vdW-DF2": -5.88, "r²SCAN+rVV10 with spin–orbit coupling": -5.86}, "above_the_valence_band_eV": {"HSE06": 0.33, "screened hybrid": 0.58, "r²SCAN+rVV10": 0.07, "rev-vdW-DF2": -0.02, "r²SCAN+rVV10 with spin–orbit coupling": -0.11}, "below_the_conduction_band_eV": {"HSE06": 1.65, "screened hybrid": 1.9, "r²SCAN+rVV10": 1.51, "rev-vdW-DF2": 1.32, "r²SCAN+rVV10 with spin–orbit coupling": 1.5}}, {"transition": "(0/-1)", "from_the_vacuum_eV": {"HSE06": -4.62, "screened hybrid": -4.6, "r²SCAN+rVV10": -4.49, "rev-vdW-DF2": -4.48, "r²SCAN+rVV10 with spin–orbit coupling": -4.48}, "above_the_valence_band_eV": {"HSE06": 1.52, "screened hybrid": 1.84, "r²SCAN+rVV10": 1.46, "rev-vdW-DF2": 1.38, "r²SCAN+rVV10 with spin–orbit coupling": 1.27}, "below_the_conduction_band_eV": {"HSE06": 0.46, "screened hybrid": 0.63, "r²SCAN+rVV10": 0.11, "rev-vdW-DF2": -0.08, "r²SCAN+rVV10 with spin–orbit coupling": 0.12}}], "agreement_of_the_methods": "HSE06, r²SCAN+rVV10 and rev-vdW-DF2 agree on the sign of the formation energy from the elements, and span 0.40 eV, or 19% of the largest. HSE06, screened hybrid, r²SCAN+rVV10 and rev-vdW-DF2 agree on its charge at mid-gap. From the vacuum, the 4 functionals' (+1/0) levels span 0.07 eV, or 4% of HSE06's gap. From the vacuum, the 4 functionals' (0/-1) levels span 0.14 eV, or 7% of HSE06's gap.", "states": [{"charge": 1, "method": "HSE06", "net_spin_μB": 1, "structure": "One S lies 0.16 Å inwards from a site of Se, with 3 Pt at 2.36 (×2) and 2.40 Å. A site of Se is empty, and around it Pt–Pt is 3.58 and 3.65 (×2) Å, against 3.69 Å in the perfect sheet. The two sites are 3.36 Å apart.", "largest_moments_μB": ["Se 0.13", "Se 0.13", "Se 0.11", "Pt 0.10", "Pt 0.10", "Pt 0.09"], "Bader_charges_e": ["S -0.31"], "one_electron_levels_in_the_gap_eV": {"HSE06": ["0.29: up, filled, 65% on Se, 31% on Pt", "1.38 (×2): up, empty, 54% on Se, 44% on Pt", "0.80: down, empty, 61% on Se, 36% on Pt", "1.71 (×2): down, empty, 56% on Se, 43% on Pt"], "r²SCAN+rVV10 with spin–orbit coupling": ["0.04: filled", "0.23: empty", "0.78: empty", "0.94: empty", "0.98: empty", "1.13: empty"]}, "charge_correction_eV": 0.71, "nearest_atoms": ["S -0.92 0.53 1.13", "Pt -0.91 -1.54 0.02", "Pt 0.88 1.56 0.02", "Pt -2.74 1.58 -0.03", "Pt 2.75 -1.58 0.06", "Se -0.90 2.63 -1.34", "Se -2.73 -0.54 -1.34", "Se 0.90 -2.62 1.32", "Se 2.72 0.53 1.32", "Se -0.90 -3.67 -1.28", "Se 2.73 2.61 -1.28", "Se 2.74 -3.68 -1.28", "Se 4.55 -0.53 -1.28", "Se -2.74 -2.64 1.26", "Se 0.91 3.70 1.27", "Se -2.75 3.70 1.28", "Se -4.58 0.53 1.28"]}, {"charge": 0, "method": "HSE06", "net_spin_μB": 0, "structure": "One S lies 0.13 Å inwards from a site of Se, with 3 Pt at 2.34 (×2) and 2.40 Å. A site of Se is empty, and around it Pt–Pt is 3.51 and 3.59 (×2) Å, against 3.69 Å in the perfect sheet. The two sites are 3.37 Å apart.", "Bader_charges_e": ["S -0.31"], "one_electron_levels_in_the_gap_eV": {"HSE06": ["0.52: filled, 63% on Se, 35% on Pt", "1.66 (×2): empty, 55% on Se, 44% on Pt"], "r²SCAN+rVV10 with spin–orbit coupling": ["0.23 (×2): filled", "1.03 (×2): empty", "1.18 (×2): empty"]}, "nearest_atoms": ["S -0.92 0.53 1.19", "Pt -0.88 -1.52 0.05", "Pt 0.88 1.52 0.05", "Pt -2.73 1.58 0.00", "Pt 2.71 -1.56 0.09", "Se -2.71 -0.53 -1.32", "Se -0.90 2.61 -1.32", "Se 0.90 -2.62 1.36", "Se 2.72 0.53 1.36", "Se 2.72 2.59 -1.26", "Se -0.88 -3.65 -1.26", "Se 4.53 -0.52 -1.26", "Se 2.72 -3.66 -1.26", "Se -2.75 3.71 1.30", "Se -4.59 0.52 1.30", "Se 0.91 3.70 1.29", "Se -2.75 -2.64 1.29"]}, {"charge": -1, "method": "HSE06", "net_spin_μB": 1, "structure": "One S lies 0.19 Å inwards from a site of Se, with 3 Pt at 2.34 (×2) and 2.39 Å. A site of Se is empty, and around it Pt–Pt is 3.58, 3.66 and 3.68 Å, against 3.69 Å in the perfect sheet. The two sites are 3.37 Å apart.", "largest_moments_μB": ["Se 0.36", "Se 0.36", "Pt 0.35", "Pt 0.35", "Se -0.30", "Pt -0.29"], "Bader_charges_e": ["S -0.33"], "one_electron_levels_in_the_gap_eV": {"HSE06": ["0.30: up, filled, 67% on Se, 29% on Pt", "0.78: up, filled, 59% on Se, 39% on Pt", "1.87: up, empty, 54% on Se, 44% on Pt", "0.54: down, filled, 63% on Se, 35% on Pt", "1.74: down, empty, 54% on Se, 44% on Pt"], "r²SCAN+rVV10 with spin–orbit coupling": ["0.25: filled", "0.42: filled", "0.79: filled", "1.18: empty", "1.24: empty"]}, "charge_correction_eV": 0.75, "nearest_atoms": ["S -0.92 0.53 1.11", "Pt -0.93 -1.53 0.01", "Pt 0.87 1.56 0.00", "Pt -2.74 1.58 -0.02", "Pt 2.76 -1.57 0.05", "Se -0.92 2.64 -1.34", "Se -2.76 -0.54 -1.32", "Se 0.90 -2.59 1.29", "Se 2.70 0.53 1.29", "Se -0.92 -3.67 -1.26", "Se 2.73 2.62 -1.28", "Se 2.75 -3.68 -1.26", "Se -2.75 3.71 1.29", "Se -4.59 0.52 1.29", "Se 4.58 -0.54 -1.26", "Se 0.90 3.79 1.32", "Se -2.88 -2.71 1.36"], "next_states_found": [{"higher_by_eV": {"HSE06": 0.2}, "net_spin_μB": 3, "structure": "One S lies 0.23 Å inwards from a site of Se, with 3 Pt at 2.35 (×2) and 2.39 Å. A site of Se is empty, and around it Pt–Pt is 3.64 and 3.71 (×2) Å, against 3.69 Å in the perfect sheet. The two sites are 3.37 Å apart."}]}], "run_times": ["r²SCAN+rVV10 single point in our DFT code (36 atoms): 16 s on 4 vCPUs (AMD EPYC).", "r²SCAN+rVV10 rough relaxations of the search, up to eight in turn, in our DFT code, 20 runs (35 atoms): 38 to 1,225 s each on 4 vCPUs (AMD EPYC 9755).", "relaxations with a learned potential, and not DFT (35 atoms): 6 s on one shared H100.", "r²SCAN+rVV10 single point in our DFT code, 7 runs (74 to 75 atoms): 33 to 197 s each on 16 vCPUs (AMD EPYC, AMD EPYC 9755).", "r²SCAN+rVV10 relaxation in our DFT code, 9 runs (74 atoms): 120 to 250 s each on 16 vCPUs (AMD EPYC 9755).", "HSE06 single point in our DFT code (75 atoms): 15 s on one H200.", "HSE06 relaxation in our DFT code, 11 runs (74 atoms): 11 to 32 s each on one H100.", "HSE06 search for a lower electronic state in our DFT code, 6 runs (74 atoms): 28 to 36 s each on one H100.", "r²SCAN+rVV10 search for a lower electronic state in our DFT code, 6 runs (74 atoms): 316 to 1,391 s each on 16 vCPUs (AMD EPYC 9755).", "screened hybrid single point in our DFT code (75 atoms): 23 s on one H200.", "screened hybrid single point with a search for a lower electronic state in our DFT code, 5 runs (74 atoms): 40 to 113 s each on one H100.", "rev-vdW-DF2 single point in our DFT code (75 atoms): 21 s on 16 vCPUs (AMD EPYC).", "rev-vdW-DF2 relaxation with a search for a lower electronic state in our DFT code, 5 runs (74 atoms): 81 to 358 s each on 16 vCPUs (AMD EPYC 9755).", "r²SCAN+rVV10 spin–orbit single point in our DFT code (75 atoms): 12 s on one H100.", "r²SCAN+rVV10 spin–orbit single point with a search for a lower electronic state in our DFT code, 5 runs (74 atoms): 18 to 38 s each on one H100."]}